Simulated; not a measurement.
{"formula": "TaV14W", "space_group": "Cmmm", "property": "orbital make-up of the electronic states", "method": {"name": "r²SCAN, with Löwdin's projections of the states", "program": "our DFT code", "known_error": "In our tests on 61 crystals, our DFT code and VASP agreed within 0.05 eV on a centre and 1 point on a share nine times in ten, but another choice of orbitals often changes a share by 10 to 60% of itself, and typically moves a centre by 0.1 eV, or by 0.3 for an early metal's d and 0.7 for a metal's p."}, "notes": ["Our DFT code projects the states on free atoms' orbitals, made orthogonal by Löwdin's method, and our own script averages over energy, so counts and shares are approximate.", "A shell's centre is the mean energy of the middle 80% of its filled states, over all its element's atoms, and its marks are the means around their 10% and 90% points. Its count includes its share of the bonds, so a formally empty shell has one too.", "Energies are from the Fermi level, and states are counted down to −17 eV. A shell may have gaps between its marks, so its centre is a mean and needn't be a level. Weight in a distant band can pull a mark far out, and the centre too.", "Densities of states are of both spins, and are converged to about 5%, except beside narrow peaks and in dips. Those at the Fermi level are averaged over about 0.1 eV, so beside a steep edge they take in its tail.", "The rest of the states lies in shells that aren't named, such as most elements' outer s, or in no orbital, as between the atoms. Most metals' empty p shells aren't projected on, so their neighbours' counts and shares take in part of that weight.", "These states are calculated without spin–orbit coupling, which would split Ta 5d and W 5d.", "The remaining notes are on the crystal's structure and ground state.", "r²SCAN can give a metal moments that are too large, or that the real one lacks, and can choose the wrong order."], "caution": "The crystal's structure or ground state is in some doubt; see the notes after the results.", "values": {"filled_shells": {"Ta 5d": {"electrons_per_atom": 4.2, "centre_eV": -1.97, "lower_mark_eV": -3.6, "upper_mark_eV": -0.4}, "V 3d": {"electrons_per_atom": 4.0, "centre_eV": -1.4, "lower_mark_eV": -3.0, "upper_mark_eV": -0.3}, "W 5d": {"electrons_per_atom": 5.1, "centre_eV": -2.17, "lower_mark_eV": -3.6, "upper_mark_eV": -0.6}}, "states_at_the_fermi_level_per_eV_per_atom": 1.26, "mean_states_per_eV_per_atom_in_ranges_from_the_fermi_level": {"−1.5 to 0 eV": 1.67, "−0.3 to 0 eV": 1.51, "0 to 0.3 eV": 1.2, "0 to 1.5 eV": 0.73}, "shares_at_the_fermi_level_percent": {"V 3d": 81, "Ta 5d": 3, "W 5d": 2, "the rest": 14}, "states_at_the_fermi_level_per_eV_per_atom_of_its_element": {"Ta 5d": 0.7, "V 3d": 1.16, "W 5d": 0.48}}, "structure": {"cell": {"a": 6.065, "b": 8.571, "c": 8.532}, "sites": [["Ta", "2a", 0, 0, 0], ["V", "2c", 0.5, 0, 0.5], ["V", "2d", 0, 0, 0.5], ["V", "4e", 0.25, 0.25, 0], ["V", "4f", 0.25, 0.25, 0.5], ["V", "8n", 0, 0.2489, 0.257], ["V", "8o", 0.2537, 0, 0.2603], ["W", "2b", 0.5, 0, 0]], "relaxed_in": "r²SCAN", "starting_structure": "a calculated one from the Alexandria database"}, "ground_state": {"method": "r²SCAN", "program": "our DFT code", "energy_above_hull_meV_per_atom": 49, "magnetic_order": "antiferromagnetic"}, "notes_on_the_results": {"notes": ["Within 1.5 eV of the Fermi level the density of states, per eV and atom and averaged over about 0.1 eV, is highest (1.87) at −0.35 eV. It stays above half of that from −1.73 to +0.47 eV, which reaches beyond those 1.5 eV. Within 1.5 eV of the Fermi level it is lowest (0.41) at +0.80 eV.", "The remaining notes are on the crystal's structure and ground state.", "In its magnetic order, a distortion strains the crystal by up to 0.5%, which is averaged out in the structure that is given."]}, "run_times": {"this_property": ["Our DFT code, r²SCAN single point with density of states (16 atoms, 196 k-points, 1,352-point k-mesh for the density of states, spin-polarised): 5.7 min on 16 vCPUs (AMD EPYC)."]}}